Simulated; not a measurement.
{"formula": "Gd5Ru2", "space_group": "C2/c", "property": "surface energy and work function", "of": {"face": "(1 0 0)", "termination": "Gd, with Ru at 1.66 Å beneath it as cut"}, "method": {"name": "r²SCAN on a slab", "program": "dft", "known_error": "In our r²SCAN tests on four faces of Fe and Ni, work functions were 0.25 to 1.0 eV too low, and Fe's mean surface energy matched measurement; other magnets' are untested."}, "notes": ["The slab was started in the crystal's magnetic order, and no other was tried at the face.", "The surface stress is rough: in our test on one face of a metal, it went from 0.8 to 1.9 N/m with the mesh and the thickness.", "The moments are sizes, for each element's outermost atoms, however deep those lie. Each is within a sphere whose radius is about 0.4 of its atom's shortest bond, so a change in that bond at the face changes the value by that alone.", "The cut breaks 30.1 Gd–Gd (3.55 to 3.68 Å) and 8.6 Gd–Ru (3.10 Å) bonds per nm², for the two new faces together.", "The slab is bare and stoichiometric. A learned potential (PET-OMat, with Tb for Gd) chose its cut and starting positions, from which r²SCAN relaxed it. A reconstruction may have been missed, and no other thickness was tried.", "The remaining notes are on the crystal's structure and ground state.", "r²SCAN can give a metal moments that are too large, or that the real one lacks, and can choose the wrong order."], "caution": "The crystal's structure or ground state is in some doubt; see the notes after the results.", "values": {"surface_energy_J_per_m2": 0.97, "work_function_eV": 2.72, "tensile_surface_stress_averaged_over_directions_N_per_m": 1.2, "outer_atoms_move_out_from_slab_middle_A": {"Gd": -0.15}, "moment_within_spheres_of_topmost_atoms_μB": {"Gd": 7.23, "Ru": 0.4}, "their_moment_within_spheres_in_the_crystal_μB": {"Gd": 7.16, "Ru": 0.41}}, "structure": {"cell": {"a": 16.092, "b": 6.441, "c": 7.232, "beta": 96.32}, "sites": [["Gd", "4e", 0, 0.0716, 0.25], ["Gd", "8f", 0.0922, 0.3917, 0.9128], ["Gd", "8f", 0.216, 0.0732, 0.3194], ["Ru", "8f", 0.1121, 0.2159, 0.5785]], "relaxed_in": "r²SCAN", "starting_structure": "a calculated one from the Open Quantum Materials Database", "slab": {"atoms": 28, "thickness_A": 16.0, "surface_cell": {"a": 6.44, "b": 7.23, "gamma": 90.0}}}, "ground_state": {"method": "r²SCAN", "program": "dft", "energy_above_hull_meV_per_atom": 0, "magnetic_order": "ferromagnetic", "kind_of_order_is_decided_in_this_method": false}, "notes_on_the_results": {"notes": ["The remaining notes are on the crystal's structure and ground state.", "The magnetic order is undecided, since the lowest states are too close to rank with confidence."]}, "run_times": {"this_property": ["The learned potential PET-OMat, first guess at the structure, which DFT may not use (14 atoms): 9 s on 4 vCPUs (Intel Xeon).", "The learned potential PET-OMat, screening and relaxations of candidate slabs, 3 runs (at most 96 atoms): from 51 s (1 face) to 4.7 min (15 faces) on 16 vCPUs (AMD EPYC), summing to 6.4 min.", "r²SCAN relaxation in a fixed cell, 3 runs (28 atoms, spin-polarised, cell with vacuum): from 2.1 min (30 k-points, 5 steps) to 4.4 min (30 k-points, 7 steps) on 16 vCPUs (AMD EPYC), summing to 11 min.", "r²SCAN relaxation in a fixed cell (56 atoms, 18 k-points, spin-polarised, cell with vacuum, 17 steps): 21 min on 32 vCPUs (AMD EPYC).", "r²SCAN single point, 7 runs (spin-polarised): from 2.1 min (14 atoms, 648 k-points) to 4.9 min (28 atoms, 360 k-points) on 16 vCPUs (AMD EPYC), summing to 25 min.", "r²SCAN single point (56 atoms, 36 k-points, spin-polarised, cell with vacuum): 6.1 min on 32 vCPUs (AMD EPYC).", "Together these used 26 vCPU-hours.", "These runs were for 4 cuts of its faces together."]}}